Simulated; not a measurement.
{"formula": "Sc2CuAu", "space_group": "Fm-3m", "property": "surface energy and work function", "of": {"face": "(1 1 1)", "terminations": ["Cu, with Sc at 0.96 Å beneath it as cut", "Sc, with Au at 0.96 Å beneath it as cut"]}, "method": {"name": "r²SCAN on a slab", "program": "dft", "known_error": "In our r²SCAN tests, work functions were 0.2 eV too low on average and up to 0.7 (37 faces of 16 crystals), and five elements' mean surface energies within 21% of measurement; compounds' are untested."}, "notes": ["The surface stress is rough: in our test on one face of a metal, it went from 0.8 to 1.9 N/m with the mesh and the thickness.", "The cut breaks 21.0 Sc–Cu (2.87 Å), 15.7 Cu–Au (3.32 Å), 15.7 Sc–Sc (3.32 Å) and 10.5 Sc–Au (2.87 Å) bonds per nm², for the two new faces together.", "The slab's two sides differ, so its energy and stress are their means, and any pair of numbers is in the order of the terminations.", "The slab is bare and stoichiometric. A learned potential (PET-OMat) chose its cut and starting positions, from which r²SCAN relaxed it, with its middle held. A reconstruction may have been missed, and no other thickness was tried.", "The values leave out spin–orbit coupling."], "values": {"mean_surface_energy_J_per_m2": 1.41, "work_function_eV": [3.48, 2.69], "mean_tensile_surface_stress_averaged_over_directions_N_per_m": 1.2, "outer_atoms_move_out_from_slab_middle_A": [{"Cu": -0.48}, {"Sc": -0.09}]}, "structure": {"cell": {"a": 6.633}, "sites": [["Sc", "8c", 0.25, 0.25, 0.25], ["Cu", "4a", 0, 0, 0], ["Au", "4b", 0.5, 0.5, 0.5]], "relaxed_in": "r²SCAN", "starting_structure": "a calculated one from the Open Quantum Materials Database", "slab": {"atoms": 16, "thickness_A": 15.3, "surface_cell": {"a": 4.69, "b": 4.69, "gamma": 120.0}}}, "ground_state": {"method": "r²SCAN", "program": "dft", "energy_above_hull_meV_per_atom": 7, "magnetic_order": "none"}, "notes_on_the_results": {"notes": ["Another cut of this face gives 1.39 J/m²."]}, "run_times": {"this_property": ["The learned potential PET-OMat, first guess at the structure, which DFT may not use (4 atoms): 10 s on 4 vCPUs (AMD EPYC).", "The learned potential PET-OMat, screening and relaxations of candidate slabs, 3 runs (at most 112 atoms): from 21 s (1 face) to 2.4 min (8 faces) on 16 vCPUs, summing to 3.5 min.", "r²SCAN relaxation in a fixed cell, 4 runs (cell with vacuum): from 22 s (16 atoms, 64 k-points, 5 steps) to 57 s (32 atoms, 40 k-points, 4 steps) on 16 vCPUs, summing to 2.1 min.", "r²SCAN single point, 5 runs: from 17 s (16 atoms, 144 k-points, cell with vacuum) to 84 s (32 atoms, 84 k-points, cell with vacuum) on 16 vCPUs (Intel Xeon), summing to 4.0 min.", "r²SCAN single point, 3 runs (4 atoms): from 36 s (2,448 k-points) to 78 s (3,024 k-points) on 4 vCPUs (Intel Xeon), summing to 2.6 min.", "Together these used 2.8 vCPU-hours.", "These runs were for 4 cuts of its faces together."]}}